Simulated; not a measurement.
{"formula": "CsSrInBr6", "space_group": "P312", "property": "spin–orbit splittings at the band edges", "method": {"name": "r²SCAN with spin–orbit coupling", "program": "dft", "known_error": "In our tests on 11 semiconductors with no atom heavier than tellurium, r²SCAN's split-off energies were typically 5% under the measured ones (in Carrier and Wei, arXiv:cond-mat/0403409), while its gaps are usually too narrow, and its spin splittings have had only one test against measurement (Sakano et al., arXiv:1205.3005)."}, "notes": ["The bands, and so the gap, were made self-consistent with spin–orbit coupling, with no atom moved.", "Coordinates of k are in the reciprocal axes of the conventional cell.", "The remaining notes are on the crystal's structure and ground state.", "The gap of a halide in r²SCAN+rVV10 is typically 25 to 35% too narrow, by our tests."], "values": {"r²SCAN_gap_without_the_coupling_eV": 3.42, "r²SCAN_gap_with_the_coupling_eV": 3.32, "valence_top_at": "near k = (0.33, 0.33, 0.17)", "conduction_bottom_at": "Γ", "valence_spin_splitting_meV": 84, "conduction_spin_splitting_meV": 0, "conduction_spin_splitting_coefficient_α_eV_Å": "under 0.05"}, "structure": {"cell": {"a": 7.486, "c": 7.654}, "sites": [["Cs", "1a", 0, 0, 0], ["Sr", "1d", "1/3", "2/3", 0.5], ["In", "1f", "2/3", "1/3", 0.5], ["Br", "6l", 0.3862, 0.0343, 0.7088]], "relaxed_in": "r²SCAN+rVV10", "starting_structure": "a calculated one from the Alexandria database"}, "ground_state": {"method": "r²SCAN+rVV10", "program": "dft", "energy_above_hull_meV_per_atom": 74, "magnetic_order": "none"}, "notes_on_the_results": {"notes": ["Without the coupling, neither edge is a threefold level that lies clear of the other bands, so no split-off energy is given.", "Spins at the valence edge: the band's two branches lie 84 meV apart, with their spins along [0 0 1]. The edge is a valley away from the k-points at which time reversal makes them meet, so it has no linear coefficient.", "Spins at the conduction edge: the band's two branches lie within 1 meV of each other. Near Γ they have no splitting that is linear in k, or one with a coefficient under 0.05 eV Å. The fit gives about 0.025, which is too small to be resolved here."]}, "run_times": {"this_property": ["r²SCAN single point, 2 runs (9 atoms): 7 s (3×3×3 k-mesh) and 18 s (5×5×5 k-mesh) on 4 vCPUs (Intel Xeon).", "r²SCAN single point with band energies, 3 runs (9 atoms, 3×3×3 k-mesh): from 16 s (bands at 12 k-points) to 28 s (bands at 39 k-points) on 4 vCPUs (Intel Xeon), summing to 64 s.", "r²SCAN+SOC single point with band energies (9 atoms, 3×3×3 k-mesh, with a search for the band edges over many further k-points): 31 s on 16 vCPUs (Intel Xeon).", "Together these used 14 vCPU-minutes."]}}